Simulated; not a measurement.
{"series": "A molecule breaks one of a surface atom's bonds (the etchant: Cl₂; the proton's relay: none; the surface: Si(100)-(2×1), with one Cl on each dimer atom; the site: 1; the atom's end groups: Cl₂; the atom's bonds to the solid: 2; the earlier steps: 1 × Cl₂; the kind of bond: one to the solid)", "what_changes": "the atom's replaced neighbours, and where an atom has unlike bonds the one that breaks", "about": "These values are gathered from the members' own records, and the series may have further members that aren't given here. A pair of members is compared in the methods that have both. The methods disagree on it if two put it in opposite orders, each by more than any stated margin, and it's otherwise too close to tell if one is within that margin. Signs are counted likewise. A percentage is null where the mean size is within the margin. Agreement between methods doesn't show that they're right.", "quantities": [{"quantity": "the barrier from the lowest earlier minimum on the surface to the saddle, in eV", "methods_and_checks": [{"for": ["1 Ge, bond to *Ge (a back bond)", "2 Ge, bond to *Ge (a back bond)", "none, bond to *Si (a back bond)"], "about": "Plane-wave PAW DFT on slabs in the DFT code, with no zero-point terms. A learned potential proposed the structures, r²SCAN+rVV10 converged them, and any other method is a single point on those. Where 17 saddles from the same search were set against experiments, mostly for small molecules on silicon and metals, r²SCAN+rVV10's energy from the gas was off by 0.38 eV on average (70% of their mean size), and too low in 16. Against seven measured activation energies of eliminations from silanes, halodisilanes and germanes in the gas, r²SCAN+rVV10 with zero-point terms was off by 0.18 eV on average (8%), and missed our mark on the changes between like reactions (0.28 eV off, or about 100% of their mean size). On those molecules ωB97M-V (7%) and CCSD(T) (5%) met our marks. The highest step of one atom's removal didn't predict the measured activation energies of eight whole etches of Si and SiO₂, and missed our mark. Three of those, all by halogens or their atoms, had a stage for which no path to a stable product was found, and the other five were off by 0.8 eV on average (about 80%). RPBE has no dispersion term, so can put a state that dispersion binds, as it does a large adsorbed molecule, far too high. The methods' agreement is therefore also counted without it. A value “on a cluster” is a hybrid's on the slab, corrected to the named method on a cluster that is cut from it, and so isn't independent of that hybrid's."}, {"for": ["3 Ge, bond to *Ge (a back bond)"], "about": "Plane-wave PAW DFT on slabs in the DFT code, with no zero-point terms. A learned potential proposed the structures, r²SCAN+rVV10 converged them, and any other method is a single point on those. Where 17 saddles from the same search were set against experiments, mostly for small molecules on silicon and metals, r²SCAN+rVV10's energy from the gas was off by 0.38 eV on average (70% of their mean size), and too low in 16. Against seven measured activation energies of eliminations from silanes, halodisilanes and germanes in the gas, r²SCAN+rVV10 with zero-point terms was off by 0.18 eV on average (8%), and missed our mark on the changes between like reactions (0.28 eV off, or about 100% of their mean size). On those molecules ωB97M-V (7%) and CCSD(T) (5%) met our marks. The highest step of one atom's removal didn't predict the measured activation energies of eight whole etches of Si and SiO₂, and missed our mark. Three of those, all by halogens or their atoms, had a stage for which no path to a stable product was found, and the other five were off by 0.8 eV on average (about 80%). RPBE has no dispersion term, so can put a state that dispersion binds, as it does a large adsorbed molecule, far too high. The methods' agreement is therefore also counted without it."}], "members": [{"member": "1 Ge, bond to *Ge (a back bond)", "note": "Its own record lists a doubt. Its layer is crowded, and the value includes that strain or its relief.", "r²SCAN+rVV10": 0.57, "CCSD(T) on a cluster": 0.57, "HSE06-D3(BJ)": 0.6, "rev-vdW-DF2": 0.54, "RPBE": 1.18, "ωB97M-V": 0.57}, {"member": "2 Ge, bond to *Ge (a back bond)", "note": "Its own record lists a doubt. Its layer is crowded, and the value includes that strain or its relief.", "r²SCAN+rVV10": 0.53, "CCSD(T) on a cluster": 0.62, "HSE06-D3(BJ)": 0.59, "rev-vdW-DF2": 0.49, "RPBE": 1.12, "ωB97M-V": 0.61}, {"member": "3 Ge, bond to *Ge (a back bond)", "note": "Its own record lists a doubt. Its layer is crowded, and the value includes that strain or its relief.", "r²SCAN+rVV10": 0.62, "HSE06-D3(BJ)": 0.67, "rev-vdW-DF2": 0.57, "RPBE": 1.12, "ωB97M-V": 0.71}, {"member": "none, bond to *Si (a back bond)", "note": "Its own record lists a doubt. Its layer is crowded, and the value includes that strain or its relief.", "r²SCAN+rVV10": 0.63, "CCSD(T) on a cluster": 0.73, "HSE06-D3(BJ)": 0.69, "rev-vdW-DF2": 0.57, "RPBE": 1.16, "ωB97M-V": 0.72}], "agreement": {"margin": 0.03, "all methods but CCSD(T) on a cluster and RPBE": {"on_each_member's_sign": {"agree": 4, "disagree": 0}, "on_each_pair's_order": {"agree": 2, "disagree": 1, "too_close_to_tell": 3}}, "all methods": {"on_each_member's_sign": {"agree": 4, "disagree": 0}, "on_each_pair's_order": {"agree": 1, "disagree": 2, "too_close_to_tell": 3}}, "HSE06-D3(BJ) against r²SCAN+rVV10": {"on_each_member's_sign": {"agree": 4, "disagree": 0}, "on_each_pair's_order": {"agree": 4, "disagree": 0, "too_close_to_tell": 2}, "mean_difference": 0.05, "mean_absolute_difference_as_percent_of_the_mean_size": 8.5, "mean_absolute_difference_in_changes_between_members_as_percent_of_their_mean_size": 28.6}, "rev-vdW-DF2 against r²SCAN+rVV10": {"on_each_member's_sign": {"agree": 4, "disagree": 0}, "on_each_pair's_order": {"agree": 3, "disagree": 0, "too_close_to_tell": 3}, "mean_difference": -0.045, "mean_absolute_difference_as_percent_of_the_mean_size": 7.7, "mean_absolute_difference_in_changes_between_members_as_percent_of_their_mean_size": 28.6}, "ωB97M-V against r²SCAN+rVV10": {"on_each_member's_sign": {"agree": 4, "disagree": 0}, "on_each_pair's_order": {"agree": 4, "disagree": 1, "too_close_to_tell": 1}, "mean_difference": 0.065, "mean_absolute_difference_as_percent_of_the_mean_size": 11.1, "mean_absolute_difference_in_changes_between_members_as_percent_of_their_mean_size": 80.0}, "RPBE against r²SCAN+rVV10": {"on_each_member's_sign": {"agree": 4, "disagree": 0}, "on_each_pair's_order": {"agree": 2, "disagree": 1, "too_close_to_tell": 3}, "mean_difference": 0.557, "mean_absolute_difference_as_percent_of_the_mean_size": 94.9, "mean_absolute_difference_in_changes_between_members_as_percent_of_their_mean_size": 111.4}, "CCSD(T) on a cluster against r²SCAN+rVV10": {"on_each_member's_sign": {"agree": 3, "disagree": 0}, "on_each_pair's_order": {"agree": 2, "disagree": 1}, "mean_difference": 0.0633, "mean_absolute_difference_as_percent_of_the_mean_size": 11.0, "mean_absolute_difference_in_changes_between_members_as_percent_of_their_mean_size": 100.0}}}, {"quantity": "the largest rise on the whole way from the reactants to the products, any desorption included, in eV", "methods_and_checks": [{"for": ["1 Ge, bond to *Ge (a back bond)", "2 Ge, bond to *Ge (a back bond)", "none, bond to *Si (a back bond)"], "about": "Plane-wave PAW DFT on slabs in the DFT code, with no zero-point terms. A learned potential proposed the structures, r²SCAN+rVV10 converged them, and any other method is a single point on those. Where 17 saddles from the same search were set against experiments, mostly for small molecules on silicon and metals, r²SCAN+rVV10's energy from the gas was off by 0.38 eV on average (70% of their mean size), and too low in 16. Against seven measured activation energies of eliminations from silanes, halodisilanes and germanes in the gas, r²SCAN+rVV10 with zero-point terms was off by 0.18 eV on average (8%), and missed our mark on the changes between like reactions (0.28 eV off, or about 100% of their mean size). On those molecules ωB97M-V (7%) and CCSD(T) (5%) met our marks. The highest step of one atom's removal didn't predict the measured activation energies of eight whole etches of Si and SiO₂, and missed our mark. Three of those, all by halogens or their atoms, had a stage for which no path to a stable product was found, and the other five were off by 0.8 eV on average (about 80%). RPBE has no dispersion term, so can put a state that dispersion binds, as it does a large adsorbed molecule, far too high. The methods' agreement is therefore also counted without it. A value “on a cluster” is a hybrid's on the slab, corrected to the named method on a cluster that is cut from it, and so isn't independent of that hybrid's."}, {"for": ["3 Ge, bond to *Ge (a back bond)"], "about": "Plane-wave PAW DFT on slabs in the DFT code, with no zero-point terms. A learned potential proposed the structures, r²SCAN+rVV10 converged them, and any other method is a single point on those. Where 17 saddles from the same search were set against experiments, mostly for small molecules on silicon and metals, r²SCAN+rVV10's energy from the gas was off by 0.38 eV on average (70% of their mean size), and too low in 16. Against seven measured activation energies of eliminations from silanes, halodisilanes and germanes in the gas, r²SCAN+rVV10 with zero-point terms was off by 0.18 eV on average (8%), and missed our mark on the changes between like reactions (0.28 eV off, or about 100% of their mean size). On those molecules ωB97M-V (7%) and CCSD(T) (5%) met our marks. The highest step of one atom's removal didn't predict the measured activation energies of eight whole etches of Si and SiO₂, and missed our mark. Three of those, all by halogens or their atoms, had a stage for which no path to a stable product was found, and the other five were off by 0.8 eV on average (about 80%). RPBE has no dispersion term, so can put a state that dispersion binds, as it does a large adsorbed molecule, far too high. The methods' agreement is therefore also counted without it."}], "members": [{"member": "1 Ge, bond to *Ge (a back bond)", "note": "Its own record lists a doubt. Its layer is crowded, and the value includes that strain or its relief.", "r²SCAN+rVV10": 0.57, "CCSD(T) on a cluster": 0.57, "HSE06-D3(BJ)": 0.6, "rev-vdW-DF2": 0.54, "RPBE": 1.28, "ωB97M-V": 0.57}, {"member": "2 Ge, bond to *Ge (a back bond)", "note": "Its own record lists a doubt. Its layer is crowded, and the value includes that strain or its relief.", "r²SCAN+rVV10": 0.53, "CCSD(T) on a cluster": 0.62, "HSE06-D3(BJ)": 0.59, "rev-vdW-DF2": 0.49, "RPBE": 1.23, "ωB97M-V": 0.61}, {"member": "3 Ge, bond to *Ge (a back bond)", "note": "Its own record lists a doubt. Its layer is crowded, and the value includes that strain or its relief.", "r²SCAN+rVV10": 0.62, "HSE06-D3(BJ)": 0.67, "rev-vdW-DF2": 0.57, "RPBE": 1.29, "ωB97M-V": 0.71}, {"member": "none, bond to *Si (a back bond)", "note": "Its own record lists a doubt. Its layer is crowded, and the value includes that strain or its relief.", "r²SCAN+rVV10": 0.63, "CCSD(T) on a cluster": 0.73, "HSE06-D3(BJ)": 0.69, "rev-vdW-DF2": 0.57, "RPBE": 1.3, "ωB97M-V": 0.72}], "agreement": {"margin": 0.03, "all methods but CCSD(T) on a cluster and RPBE": {"on_each_member's_sign": {"agree": 4, "disagree": 0}, "on_each_pair's_order": {"agree": 2, "disagree": 1, "too_close_to_tell": 3}}, "all methods": {"on_each_member's_sign": {"agree": 4, "disagree": 0}, "on_each_pair's_order": {"agree": 2, "disagree": 1, "too_close_to_tell": 3}}, "HSE06-D3(BJ) against r²SCAN+rVV10": {"on_each_member's_sign": {"agree": 4, "disagree": 0}, "on_each_pair's_order": {"agree": 4, "disagree": 0, "too_close_to_tell": 2}, "mean_difference": 0.05, "mean_absolute_difference_as_percent_of_the_mean_size": 8.5, "mean_absolute_difference_in_changes_between_members_as_percent_of_their_mean_size": 28.6}, "rev-vdW-DF2 against r²SCAN+rVV10": {"on_each_member's_sign": {"agree": 4, "disagree": 0}, "on_each_pair's_order": {"agree": 3, "disagree": 0, "too_close_to_tell": 3}, "mean_difference": -0.045, "mean_absolute_difference_as_percent_of_the_mean_size": 7.7, "mean_absolute_difference_in_changes_between_members_as_percent_of_their_mean_size": 28.6}, "ωB97M-V against r²SCAN+rVV10": {"on_each_member's_sign": {"agree": 4, "disagree": 0}, "on_each_pair's_order": {"agree": 4, "disagree": 1, "too_close_to_tell": 1}, "mean_difference": 0.065, "mean_absolute_difference_as_percent_of_the_mean_size": 11.1, "mean_absolute_difference_in_changes_between_members_as_percent_of_their_mean_size": 80.0}, "RPBE against r²SCAN+rVV10": {"on_each_member's_sign": {"agree": 4, "disagree": 0}, "on_each_pair's_order": {"agree": 3, "disagree": 0, "too_close_to_tell": 3}, "mean_difference": 0.688, "mean_absolute_difference_as_percent_of_the_mean_size": 117.0, "mean_absolute_difference_in_changes_between_members_as_percent_of_their_mean_size": 42.9}, "CCSD(T) on a cluster against r²SCAN+rVV10": {"on_each_member's_sign": {"agree": 3, "disagree": 0}, "on_each_pair's_order": {"agree": 2, "disagree": 1}, "mean_difference": 0.0633, "mean_absolute_difference_as_percent_of_the_mean_size": 11.0, "mean_absolute_difference_in_changes_between_members_as_percent_of_their_mean_size": 100.0}}}, {"quantity": "the saddle's energy from the gas, in eV", "methods_and_checks": [{"for": ["1 Ge, bond to *Ge (a back bond)", "2 Ge, bond to *Ge (a back bond)", "none, bond to *Si (a back bond)"], "about": "Plane-wave PAW DFT on slabs in the DFT code, with no zero-point terms. A learned potential proposed the structures, r²SCAN+rVV10 converged them, and any other method is a single point on those. Where 17 saddles from the same search were set against experiments, mostly for small molecules on silicon and metals, r²SCAN+rVV10's energy from the gas was off by 0.38 eV on average (70% of their mean size), and too low in 16. Against seven measured activation energies of eliminations from silanes, halodisilanes and germanes in the gas, r²SCAN+rVV10 with zero-point terms was off by 0.18 eV on average (8%), and missed our mark on the changes between like reactions (0.28 eV off, or about 100% of their mean size). On those molecules ωB97M-V (7%) and CCSD(T) (5%) met our marks. The highest step of one atom's removal didn't predict the measured activation energies of eight whole etches of Si and SiO₂, and missed our mark. Three of those, all by halogens or their atoms, had a stage for which no path to a stable product was found, and the other five were off by 0.8 eV on average (about 80%). RPBE has no dispersion term, so can put a state that dispersion binds, as it does a large adsorbed molecule, far too high. The methods' agreement is therefore also counted without it. A value “on a cluster” is a hybrid's on the slab, corrected to the named method on a cluster that is cut from it, and so isn't independent of that hybrid's."}, {"for": ["3 Ge, bond to *Ge (a back bond)"], "about": "Plane-wave PAW DFT on slabs in the DFT code, with no zero-point terms. A learned potential proposed the structures, r²SCAN+rVV10 converged them, and any other method is a single point on those. Where 17 saddles from the same search were set against experiments, mostly for small molecules on silicon and metals, r²SCAN+rVV10's energy from the gas was off by 0.38 eV on average (70% of their mean size), and too low in 16. Against seven measured activation energies of eliminations from silanes, halodisilanes and germanes in the gas, r²SCAN+rVV10 with zero-point terms was off by 0.18 eV on average (8%), and missed our mark on the changes between like reactions (0.28 eV off, or about 100% of their mean size). On those molecules ωB97M-V (7%) and CCSD(T) (5%) met our marks. The highest step of one atom's removal didn't predict the measured activation energies of eight whole etches of Si and SiO₂, and missed our mark. Three of those, all by halogens or their atoms, had a stage for which no path to a stable product was found, and the other five were off by 0.8 eV on average (about 80%). RPBE has no dispersion term, so can put a state that dispersion binds, as it does a large adsorbed molecule, far too high. The methods' agreement is therefore also counted without it."}], "members": [{"member": "1 Ge, bond to *Ge (a back bond)", "note": "Its own record lists a doubt. Its layer is crowded, and the value includes that strain or its relief.", "r²SCAN+rVV10": 0.35, "CCSD(T) on a cluster": 0.4, "HSE06-D3(BJ)": 0.4, "rev-vdW-DF2": 0.33, "RPBE": 1.28, "ωB97M-V": 0.39}, {"member": "2 Ge, bond to *Ge (a back bond)", "note": "Its own record lists a doubt. Its layer is crowded, and the value includes that strain or its relief.", "r²SCAN+rVV10": 0.36, "CCSD(T) on a cluster": 0.44, "HSE06-D3(BJ)": 0.41, "rev-vdW-DF2": 0.34, "RPBE": 1.23, "ωB97M-V": 0.42}, {"member": "3 Ge, bond to *Ge (a back bond)", "note": "Its own record lists a doubt. Its layer is crowded, and the value includes that strain or its relief.", "r²SCAN+rVV10": 0.39, "HSE06-D3(BJ)": 0.45, "rev-vdW-DF2": 0.37, "RPBE": 1.29, "ωB97M-V": 0.49}, {"member": "none, bond to *Si (a back bond)", "note": "Its own record lists a doubt. Its layer is crowded, and the value includes that strain or its relief.", "r²SCAN+rVV10": 0.41, "CCSD(T) on a cluster": 0.52, "HSE06-D3(BJ)": 0.47, "rev-vdW-DF2": 0.38, "RPBE": 1.3, "ωB97M-V": 0.51}], "agreement": {"margin": 0.03, "all methods but CCSD(T) on a cluster and RPBE": {"on_each_member's_sign": {"agree": 4, "disagree": 0}, "on_each_pair's_order": {"agree": 3, "disagree": 0, "too_close_to_tell": 3}}, "all methods": {"on_each_member's_sign": {"agree": 4, "disagree": 0}, "on_each_pair's_order": {"agree": 1, "disagree": 1, "too_close_to_tell": 4}}, "HSE06-D3(BJ) against r²SCAN+rVV10": {"on_each_member's_sign": {"agree": 4, "disagree": 0}, "on_each_pair's_order": {"agree": 3, "disagree": 0, "too_close_to_tell": 3}, "mean_difference": 0.055, "mean_absolute_difference_as_percent_of_the_mean_size": 14.6, "mean_absolute_difference_in_changes_between_members_as_percent_of_their_mean_size": 19.0}, "rev-vdW-DF2 against r²SCAN+rVV10": {"on_each_member's_sign": {"agree": 4, "disagree": 0}, "on_each_pair's_order": {"agree": 3, "disagree": 0, "too_close_to_tell": 3}, "mean_difference": -0.0225, "mean_absolute_difference_as_percent_of_the_mean_size": 6.0, "mean_absolute_difference_in_changes_between_members_as_percent_of_their_mean_size": 14.3}, "ωB97M-V against r²SCAN+rVV10": {"on_each_member's_sign": {"agree": 4, "disagree": 0}, "on_each_pair's_order": {"agree": 3, "disagree": 0, "too_close_to_tell": 3}, "mean_difference": 0.075, "mean_absolute_difference_as_percent_of_the_mean_size": 19.9, "mean_absolute_difference_in_changes_between_members_as_percent_of_their_mean_size": 104.8}, "RPBE against r²SCAN+rVV10": {"on_each_member's_sign": {"agree": 4, "disagree": 0}, "on_each_pair's_order": {"agree": 1, "disagree": 0, "too_close_to_tell": 5}, "mean_difference": 0.898, "mean_absolute_difference_as_percent_of_the_mean_size": 237.7, "mean_absolute_difference_in_changes_between_members_as_percent_of_their_mean_size": 90.5}, "CCSD(T) on a cluster against r²SCAN+rVV10": {"on_each_member's_sign": {"agree": 3, "disagree": 0}, "on_each_pair's_order": {"agree": 2, "disagree": 0, "too_close_to_tell": 1}, "mean_difference": 0.08, "mean_absolute_difference_as_percent_of_the_mean_size": 21.4, "mean_absolute_difference_in_changes_between_members_as_percent_of_their_mean_size": 100.0}}}, {"quantity": "the adsorption energy, in eV", "methods_and_checks": [{"for": ["1 Ge, bond to *Ge (a back bond)", "2 Ge, bond to *Ge (a back bond)", "none, bond to *Si (a back bond)"], "about": "Plane-wave PAW DFT on slabs in the DFT code, with no zero-point terms. A learned potential proposed the structures, r²SCAN+rVV10 converged them, and any other method is a single point on those. Where 17 saddles from the same search were set against experiments, mostly for small molecules on silicon and metals, r²SCAN+rVV10's energy from the gas was off by 0.38 eV on average (70% of their mean size), and too low in 16. Against seven measured activation energies of eliminations from silanes, halodisilanes and germanes in the gas, r²SCAN+rVV10 with zero-point terms was off by 0.18 eV on average (8%), and missed our mark on the changes between like reactions (0.28 eV off, or about 100% of their mean size). On those molecules ωB97M-V (7%) and CCSD(T) (5%) met our marks. The highest step of one atom's removal didn't predict the measured activation energies of eight whole etches of Si and SiO₂, and missed our mark. Three of those, all by halogens or their atoms, had a stage for which no path to a stable product was found, and the other five were off by 0.8 eV on average (about 80%). RPBE has no dispersion term, so can put a state that dispersion binds, as it does a large adsorbed molecule, far too high. The methods' agreement is therefore also counted without it. A value “on a cluster” is a hybrid's on the slab, corrected to the named method on a cluster that is cut from it, and so isn't independent of that hybrid's."}, {"for": ["3 Ge, bond to *Ge (a back bond)"], "about": "Plane-wave PAW DFT on slabs in the DFT code, with no zero-point terms. A learned potential proposed the structures, r²SCAN+rVV10 converged them, and any other method is a single point on those. Where 17 saddles from the same search were set against experiments, mostly for small molecules on silicon and metals, r²SCAN+rVV10's energy from the gas was off by 0.38 eV on average (70% of their mean size), and too low in 16. Against seven measured activation energies of eliminations from silanes, halodisilanes and germanes in the gas, r²SCAN+rVV10 with zero-point terms was off by 0.18 eV on average (8%), and missed our mark on the changes between like reactions (0.28 eV off, or about 100% of their mean size). On those molecules ωB97M-V (7%) and CCSD(T) (5%) met our marks. The highest step of one atom's removal didn't predict the measured activation energies of eight whole etches of Si and SiO₂, and missed our mark. Three of those, all by halogens or their atoms, had a stage for which no path to a stable product was found, and the other five were off by 0.8 eV on average (about 80%). RPBE has no dispersion term, so can put a state that dispersion binds, as it does a large adsorbed molecule, far too high. The methods' agreement is therefore also counted without it."}], "members": [{"member": "1 Ge, bond to *Ge (a back bond)", "note": "Its own record lists a doubt. Its layer is crowded, and the value includes that strain or its relief.", "r²SCAN+rVV10": -0.22, "CCSD(T) on a cluster": -0.18, "HSE06-D3(BJ)": -0.2, "rev-vdW-DF2": -0.21, "RPBE": 0.11, "ωB97M-V": -0.17}, {"member": "2 Ge, bond to *Ge (a back bond)", "note": "Its own record lists a doubt. Its layer is crowded, and the value includes that strain or its relief.", "r²SCAN+rVV10": -0.17, "CCSD(T) on a cluster": -0.18, "HSE06-D3(BJ)": -0.19, "rev-vdW-DF2": -0.15, "RPBE": 0.11, "ωB97M-V": -0.18}, {"member": "3 Ge, bond to *Ge (a back bond)", "note": "Its own record lists a doubt. Its layer is crowded, and the value includes that strain or its relief.", "r²SCAN+rVV10": -0.23, "HSE06-D3(BJ)": -0.22, "rev-vdW-DF2": -0.2, "RPBE": 0.17, "ωB97M-V": -0.22}, {"member": "none, bond to *Si (a back bond)", "note": "Its own record lists a doubt. Its layer is crowded, and the value includes that strain or its relief.", "r²SCAN+rVV10": -0.22, "CCSD(T) on a cluster": -0.21, "HSE06-D3(BJ)": -0.21, "rev-vdW-DF2": -0.2, "RPBE": 0.14, "ωB97M-V": -0.21}], "agreement": {"margin": 0.03, "all methods but CCSD(T) on a cluster and RPBE": {"on_each_member's_sign": {"agree": 4, "disagree": 0}, "on_each_pair's_order": {"agree": 0, "disagree": 0, "too_close_to_tell": 6}}, "all methods": {"on_each_member's_sign": {"agree": 0, "disagree": 4}, "on_each_pair's_order": {"agree": 0, "disagree": 2, "too_close_to_tell": 4}}, "HSE06-D3(BJ) against r²SCAN+rVV10": {"on_each_member's_sign": {"agree": 4, "disagree": 0}, "on_each_pair's_order": {"agree": 0, "disagree": 0, "too_close_to_tell": 6}, "mean_difference": 0.005, "mean_absolute_difference_as_percent_of_the_mean_size": 7.1, "mean_absolute_difference_in_changes_between_members_as_percent_of_their_mean_size": null}, "rev-vdW-DF2 against r²SCAN+rVV10": {"on_each_member's_sign": {"agree": 4, "disagree": 0}, "on_each_pair's_order": {"agree": 3, "disagree": 0, "too_close_to_tell": 3}, "mean_difference": 0.02, "mean_absolute_difference_as_percent_of_the_mean_size": 9.5, "mean_absolute_difference_in_changes_between_members_as_percent_of_their_mean_size": null}, "ωB97M-V against r²SCAN+rVV10": {"on_each_member's_sign": {"agree": 4, "disagree": 0}, "on_each_pair's_order": {"agree": 1, "disagree": 0, "too_close_to_tell": 5}, "mean_difference": 0.015, "mean_absolute_difference_as_percent_of_the_mean_size": 9.5, "mean_absolute_difference_in_changes_between_members_as_percent_of_their_mean_size": null}, "RPBE against r²SCAN+rVV10": {"on_each_member's_sign": {"agree": 0, "disagree": 4}, "on_each_pair's_order": {"agree": 0, "disagree": 1, "too_close_to_tell": 5}, "mean_difference": 0.343, "mean_absolute_difference_as_percent_of_the_mean_size": 163.1, "mean_absolute_difference_in_changes_between_members_as_percent_of_their_mean_size": null}, "CCSD(T) on a cluster against r²SCAN+rVV10": {"on_each_member's_sign": {"agree": 3, "disagree": 0}, "on_each_pair's_order": {"agree": 0, "disagree": 0, "too_close_to_tell": 3}, "mean_difference": 0.0133, "mean_absolute_difference_as_percent_of_the_mean_size": 9.8, "mean_absolute_difference_in_changes_between_members_as_percent_of_their_mean_size": 100.0}}}, {"quantity": "the reaction energy, in eV", "methods_and_checks": [{"for": ["1 Ge, bond to *Ge (a back bond)", "2 Ge, bond to *Ge (a back bond)", "none, bond to *Si (a back bond)"], "about": "Plane-wave PAW DFT on slabs in the DFT code, with no zero-point terms. A learned potential proposed the structures, r²SCAN+rVV10 converged them, and any other method is a single point on those. Where 17 saddles from the same search were set against experiments, mostly for small molecules on silicon and metals, r²SCAN+rVV10's energy from the gas was off by 0.38 eV on average (70% of their mean size), and too low in 16. Against seven measured activation energies of eliminations from silanes, halodisilanes and germanes in the gas, r²SCAN+rVV10 with zero-point terms was off by 0.18 eV on average (8%), and missed our mark on the changes between like reactions (0.28 eV off, or about 100% of their mean size). On those molecules ωB97M-V (7%) and CCSD(T) (5%) met our marks. The highest step of one atom's removal didn't predict the measured activation energies of eight whole etches of Si and SiO₂, and missed our mark. Three of those, all by halogens or their atoms, had a stage for which no path to a stable product was found, and the other five were off by 0.8 eV on average (about 80%). RPBE has no dispersion term, so can put a state that dispersion binds, as it does a large adsorbed molecule, far too high. The methods' agreement is therefore also counted without it. A value “on a cluster” is a hybrid's on the slab, corrected to the named method on a cluster that is cut from it, and so isn't independent of that hybrid's."}, {"for": ["3 Ge, bond to *Ge (a back bond)"], "about": "Plane-wave PAW DFT on slabs in the DFT code, with no zero-point terms. A learned potential proposed the structures, r²SCAN+rVV10 converged them, and any other method is a single point on those. Where 17 saddles from the same search were set against experiments, mostly for small molecules on silicon and metals, r²SCAN+rVV10's energy from the gas was off by 0.38 eV on average (70% of their mean size), and too low in 16. Against seven measured activation energies of eliminations from silanes, halodisilanes and germanes in the gas, r²SCAN+rVV10 with zero-point terms was off by 0.18 eV on average (8%), and missed our mark on the changes between like reactions (0.28 eV off, or about 100% of their mean size). On those molecules ωB97M-V (7%) and CCSD(T) (5%) met our marks. The highest step of one atom's removal didn't predict the measured activation energies of eight whole etches of Si and SiO₂, and missed our mark. Three of those, all by halogens or their atoms, had a stage for which no path to a stable product was found, and the other five were off by 0.8 eV on average (about 80%). RPBE has no dispersion term, so can put a state that dispersion binds, as it does a large adsorbed molecule, far too high. The methods' agreement is therefore also counted without it."}], "members": [{"member": "1 Ge, bond to *Ge (a back bond)", "note": "Its own record lists a doubt. Its layer is crowded, and the value includes that strain or its relief.", "r²SCAN+rVV10": -2.46, "CCSD(T) on a cluster": -2.48, "HSE06-D3(BJ)": -2.34, "rev-vdW-DF2": -2.19, "RPBE": -1.11, "ωB97M-V": -2.62}, {"member": "2 Ge, bond to *Ge (a back bond)", "note": "Its own record lists a doubt. Its layer is crowded, and the value includes that strain or its relief.", "r²SCAN+rVV10": -2.59, "CCSD(T) on a cluster": -2.5, "HSE06-D3(BJ)": -2.46, "rev-vdW-DF2": -2.36, "RPBE": -1.37, "ωB97M-V": -2.65}, {"member": "3 Ge, bond to *Ge (a back bond)", "note": "Its own record lists a doubt. Its layer is crowded, and the value includes that strain or its relief.", "r²SCAN+rVV10": -2.54, "HSE06-D3(BJ)": -2.42, "rev-vdW-DF2": -2.31, "RPBE": -1.3, "ωB97M-V": -2.6}, {"member": "none, bond to *Si (a back bond)", "note": "Its own record lists a doubt. Its layer is crowded, and the value includes that strain or its relief.", "r²SCAN+rVV10": -2.76, "CCSD(T) on a cluster": -2.76, "HSE06-D3(BJ)": -2.64, "rev-vdW-DF2": -2.48, "RPBE": -1.48, "ωB97M-V": -2.9}], "agreement": {"margin": 0.03, "all methods but CCSD(T) on a cluster and RPBE": {"on_each_member's_sign": {"agree": 4, "disagree": 0}, "on_each_pair's_order": {"agree": 4, "disagree": 0, "too_close_to_tell": 2}}, "all methods": {"on_each_member's_sign": {"agree": 4, "disagree": 0}, "on_each_pair's_order": {"agree": 4, "disagree": 0, "too_close_to_tell": 2}}, "HSE06-D3(BJ) against r²SCAN+rVV10": {"on_each_member's_sign": {"agree": 4, "disagree": 0}, "on_each_pair's_order": {"agree": 6, "disagree": 0}, "mean_difference": 0.122, "mean_absolute_difference_as_percent_of_the_mean_size": 4.7, "mean_absolute_difference_in_changes_between_members_as_percent_of_their_mean_size": 3.2}, "rev-vdW-DF2 against r²SCAN+rVV10": {"on_each_member's_sign": {"agree": 4, "disagree": 0}, "on_each_pair's_order": {"agree": 6, "disagree": 0}, "mean_difference": 0.252, "mean_absolute_difference_as_percent_of_the_mean_size": 9.8, "mean_absolute_difference_in_changes_between_members_as_percent_of_their_mean_size": 20.0}, "ωB97M-V against r²SCAN+rVV10": {"on_each_member's_sign": {"agree": 4, "disagree": 0}, "on_each_pair's_order": {"agree": 4, "disagree": 0, "too_close_to_tell": 2}, "mean_difference": -0.105, "mean_absolute_difference_as_percent_of_the_mean_size": 4.1, "mean_absolute_difference_in_changes_between_members_as_percent_of_their_mean_size": 40.0}, "RPBE against r²SCAN+rVV10": {"on_each_member's_sign": {"agree": 4, "disagree": 0}, "on_each_pair's_order": {"agree": 6, "disagree": 0}, "mean_difference": 1.27, "mean_absolute_difference_as_percent_of_the_mean_size": 49.2, "mean_absolute_difference_in_changes_between_members_as_percent_of_their_mean_size": 45.3}, "CCSD(T) on a cluster against r²SCAN+rVV10": {"on_each_member's_sign": {"agree": 3, "disagree": 0}, "on_each_pair's_order": {"agree": 2, "disagree": 0, "too_close_to_tell": 1}, "mean_difference": 0.0233, "mean_absolute_difference_as_percent_of_the_mean_size": 1.4, "mean_absolute_difference_in_changes_between_members_as_percent_of_their_mean_size": 36.7}}}]}